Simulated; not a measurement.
{"formula": "C20H12Br2N2", "space_group": "P-1", "property": "band gap", "method": {"name": "HSE06, without phonons or spin–orbit coupling, but for the values that name the coupling", "program": "dft", "known_error": ""}, "notes": ["Coordinates of k are in the reciprocal axes of the conventional cell."], "structure": {"cell": {"a": 5.957, "b": 11.793, "c": 11.83, "alpha": 104.98, "beta": 90.37, "gamma": 98.18}, "sites": [["C", "2i", -0.0045, 0.3576, 0.1544], ["C", "2i", 0.0239, 0.5244, 0.8275], ["C", "2i", 0.0364, 0.2094, 0.5429], ["C", "2i", 0.0692, 0.3121, 0.5045], ["C", "2i", 0.0957, 0.6704, 0.5698], ["C", "2i", 0.1384, 0.564, 0.2443], ["C", "2i", 0.1541, 0.8757, 0.4927], ["C", "2i", 0.1798, 0.3247, 0.2073], ["C", "2i", 0.2414, 0.9665, 0.1863], ["C", "2i", 0.2666, 0.8483, 0.1399], ["C", "2i", 0.2885, 0.7553, 0.6089], ["C", "2i", 0.3172, 0.5344, 0.2987], ["C", "2i", 0.3145, 0.8582, 0.5697], ["C", "2i", 0.3416, 0.4142, 0.2813], ["C", "2i", 0.3442, 0.0888, 0.9022], ["C", "2i", 0.3704, 0.9713, 0.8529], ["C", "2i", 0.385, 0.1824, 0.2335], ["C", "2i", 0.422, 0.0573, 0.1912], ["C", "2i", 0.4654, 0.7284, 0.6821], ["C", "2i", 0.4746, 0.8224, 0.0962], ["H", "2i", 0.0776, 0.5892, 0.5978], ["H", "2i", 0.1265, 0.7116, 0.9014], ["H", "2i", 0.1202, 0.6564, 0.2575], ["H", "2i", 0.0802, 0.9887, 0.2204], ["H", "2i", 0.1647, 0.4985, 0.8684], ["H", "2i", 0.1262, 0.7782, 0.1373], ["H", "2i", 0.1785, 0.954, 0.4599], ["H", "2i", 0.2168, 0.3792, 0.5342], ["H", "2i", 0.1866, 0.1109, 0.9407], ["H", "2i", 0.228, 0.9021, 0.851], ["H", "2i", 0.4403, 0.6016, 0.3556], ["H", "2i", 0.4637, 0.9246, 0.5963], ["N", "2i", 0.2075, 0.2093, 0.1843], ["N", "2i", 0.4871, 0.6153, 0.6623], ["Br", "2i", 0.2471, 0.1882, 0.6545], ["Br", "2i", 0.4836, 0.3384, 0.9657]], "relaxed_in": "r²SCAN+rVV10", "starting_structure": "a measured one from the Crystallography Open Database"}, "values": {"band_gap_eV": 3.28, "gap_type": "indirect", "valence_top_at": "Γ", "conduction_bottom_at": "zone-boundary point k = (0.5, 0, 0)", "least_direct_gap_eV": 3.38, "least_direct_gap_at": "Γ", "band_gap_with_spin_orbit_eV": 3.28}, "ground_state": {"method": "r²SCAN+rVV10", "program": "dft", "energy_above_hull_meV_per_atom": 293, "band_gap_eV": 2.61, "magnetic_order": "none"}, "notes_on_the_results": {"notes": ["Spin–orbit coupling doesn't change the gap in r²SCAN on this structure, and so is taken not to change HSE06's.", "The remaining notes are on the crystal's structure and ground state.", "Its volume ends 8% smaller than in the measured structure from which it began. The calculation leaves out thermal and zero-point expansion."]}, "run_times": {"this_property": ["HSE06 single point with band energies (72 atoms, 8 k-points, bands at 4 k-points): 54 s on 32 vCPUs (Intel Xeon).", "r²SCAN single point, 2 runs (72 atoms): 21 s (16 k-points) and 58 s (60 k-points) on 16 vCPUs (Intel Xeon).", "r²SCAN single point with band energies, 2 runs (72 atoms, 16 k-points): 24 s (bands at 86 k-points) and 30 s (bands at 30 k-points) on 16 vCPUs.", "r²SCAN+SOC single point with band energies (72 atoms, 16 k-points, with a search for the band edges over many further k-points): 74 s on 16 vCPUs (Intel Xeon).", "Together these used 84 vCPU-minutes.", "Of these, the runs added for a study of the band edges with spin–orbit coupling (methods run: r²SCAN, r²SCAN+SOC) used 55 vCPU-minutes.", "A calculation may also rest on runs that weren't added for it."]}}